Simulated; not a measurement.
{"formula": "RhRuF6", "space_group": "R-3", "property": "magnetic ground state among collinear orders", "method": {"name": "r²SCAN", "program": "dft", "known_error": "On insulators without a U in our tests, it told rightly whether a magnet has a net moment or is an antiferromagnet in 124 of 135, missed measured ordered moments by 0.4 μB on average, and gave an order to 9 of 22 that really have none. Its competing phases and elements may have used one too. Put on one zero, their energies agreed within 0.13 meV per atom in nine of ten, but about one magnetic run in fifty ended in another state."}, "notes": ["The moments are spins alone, and a site's is that within a sphere whose radius is about 0.4 of its atom's shortest bond. That holds only a third to three quarters of a 4d or 5d ion's spin."], "caution": "Some of these results are doubtful; see the notes after them.", "values": {"magnetic_order": "antiferromagnetic", "kind_of_order_is_decided_in_this_method": false, "net_moment_μB_per_formula_unit": 0.0, "site_moments_μB": {"Ru": [0.66, -0.66]}, "list_of_orders": [{"order": "the ground state's order (spins opposed in 2/3 of the Ru–Ru pairs at 4.94 Å and 2/3 at 5.37 Å)", "energy_meV_per_magnetic_atom": -0.5}, {"order": "parallel spins", "energy_meV_per_magnetic_atom": 0}, {"order": "spins opposed in 2/3 of the Ru–Ru pairs at 4.94 Å and 1/3 at 5.37 Å", "energy_meV_per_magnetic_atom": 0.6}, {"order": "spins opposed in none of the Ru–Ru pairs at 4.94 Å and all at 5.37 Å", "energy_meV_per_magnetic_atom": 0.7}]}, "structure": {"cell": {"a": 4.935, "c": 13.653}, "sites": [["Rh", "3a", 0, 0, 0], ["Ru", "3b", 0, 0, 0.5], ["F", "18f", 0.0048, 0.3414, 0.2508]], "relaxed_in": "r²SCAN", "starting_structure": "a calculated one from the Open Quantum Materials Database"}, "ground_state": {"method": "r²SCAN", "program": "dft", "energy_above_hull_meV_per_atom": 0}, "notes_on_the_results": {"notes": ["By their coarse meshes of k-points, the list's energies can be several meV off.", "The magnetic order is undecided, since the lowest states are too close to rank with confidence. One of them has a net moment of 1.0 μB per formula unit, and the values are for another. Spins are opposed in 2/3 of the Ru–Ru pairs at 4.94 Å and in 2/3 at 5.37 Å. The spins form alternating (012) layers, 3.6 Å apart.", "This is the lowest state found from five collinear starts. The list's distances and energies, per Ru, are from rougher runs with fewer k-points, on the structure relaxed from parallel spins. With the full k-points, and relaxed only where that promised a gain, this state lies 0.4 meV per Ru below parallel spins. Relaxing this order promised next to no gain, so its structure is the one to which the parallel start relaxed. In the rougher runs, an opposed order at +0.7 meV per Ru has a gap in r²SCAN that is 0.10 eV wider than parallel spins'. The list leaves out the state without moments, which lies at +416.", "Without a U, the gap in r²SCAN of a compound with moments on an open d shell can be several times too narrow.", "The ground state leaves out spin–orbit coupling, which is strong on Ru, and can change or remove the moments, and with them the order and any gap."]}}